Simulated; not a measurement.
{"series": "Core levels after a step on α-cristobalite SiO₂(101) with 4.9 single silanols per nm²: first M(NEtMe)₄ binds at O–H and loses NEtMe as HNEtMe; and in this step NH₃ replaces the grafted group's NEtMe with NH₂, releasing HNEtMe", "what_changes": "the central atom M", "about": "These values are gathered from the members' own records, and the series may have further members that aren't given here. A pair of members is compared in the methods that have both. The methods disagree on it if two put it in opposite orders, each by more than any stated margin, and it's otherwise too close to tell if one is within that margin. Signs are counted likewise. A percentage is null where the mean size is within the margin. Agreement between methods doesn't show that they're right.", "quantities": [{"quantity": "N 1s binding energy from the clean face's vacuum level, in eV", "methods_and_checks": ["Plane-wave PAW DFT in VASP 6.6.1, as the difference of total energies with and without a core hole, corrected on a surface for the hole's periodic images. Each functional takes the same structure, which r²SCAN+rVV10 in our DFT code relaxed, mostly from a learned potential's proposal. Each element's binding energies are tied to one measured line, so the functionals' agreement on their size shows little, and it's their changes between members that test them. The runs have a frozen core, and on our test molecules r²SCAN's 2p shifts of Al, Si, P and S were on average 6 to 7% larger than all-electron PySCF's, by up to 0.6 eV, and some metals' were off by as large a share or more. A small shift whose initial- and final-state parts nearly cancel can be off by a larger one. A member with unlike atoms of an element gives the sort that its note names. Unless the quantity names an element, that atom can be of another element from one member to the next, as the one that binds comes first. Outside metals each face has its own zero, its vacuum level, so a change of binding energy between faces includes that of their potentials, and spectra wouldn't show it as it stands. Members can differ in their site and coverage, and their own records have the known errors."], "members": [{"member": "Hf", "note": "1s of N in C6H18HfN3, bonded to 2 H and Hf; its own record has a doubt; its sort is unchecked against measurements", "r²SCAN": 403.44, "HSE06": 403.47, "PBEsol": 403.48}, {"member": "Zr", "note": "1s of N in C6H18N3Zr, bonded to 2 H and Zr; its sort is unchecked against measurements", "r²SCAN": 403.34, "HSE06": 403.36, "PBEsol": 403.38}], "agreement": {"margin": 0.1, "all methods": {"on_each_member's_sign": {"agree": 2, "disagree": 0}, "on_each_pair's_order": {"agree": 0, "disagree": 0, "too_close_to_tell": 1}}, "HSE06 against r²SCAN": {"on_each_member's_sign": {"agree": 2, "disagree": 0}, "on_each_pair's_order": {"agree": 0, "disagree": 0, "too_close_to_tell": 1}, "mean_difference": 0.025, "mean_absolute_difference_as_percent_of_the_mean_size": 0.0, "mean_absolute_difference_in_changes_between_members_as_percent_of_their_mean_size": 10.0}, "PBEsol against r²SCAN": {"on_each_member's_sign": {"agree": 2, "disagree": 0}, "on_each_pair's_order": {"agree": 0, "disagree": 0, "too_close_to_tell": 1}, "mean_difference": 0.04, "mean_absolute_difference_as_percent_of_the_mean_size": 0.0, "mean_absolute_difference_in_changes_between_members_as_percent_of_their_mean_size": 0.0}}}, {"quantity": "C 1s binding energy from the clean face's vacuum level, in eV", "methods_and_checks": ["Plane-wave PAW DFT in VASP 6.6.1, as the difference of total energies with and without a core hole, corrected on a surface for the hole's periodic images. Each functional takes the same structure, which r²SCAN+rVV10 in our DFT code relaxed, mostly from a learned potential's proposal. Each element's binding energies are tied to one measured line, so the functionals' agreement on their size shows little, and it's their changes between members that test them. The runs have a frozen core, and on our test molecules r²SCAN's 2p shifts of Al, Si, P and S were on average 6 to 7% larger than all-electron PySCF's, by up to 0.6 eV, and some metals' were off by as large a share or more. A small shift whose initial- and final-state parts nearly cancel can be off by a larger one. A member with unlike atoms of an element gives the sort that its note names. Unless the quantity names an element, that atom can be of another element from one member to the next, as the one that binds comes first. Outside metals each face has its own zero, its vacuum level, so a change of binding energy between faces includes that of their potentials, and spectra wouldn't show it as it stands. Members can differ in their site and coverage, and their own records have the known errors."], "members": [{"member": "Hf", "note": "1s of C in C6H18HfN3, bonded to 2 H, N and C; its own record has a doubt; its sort is unchecked against measurements", "r²SCAN": 290.65, "HSE06": 290.69, "PBEsol": 290.66}, {"member": "Zr", "note": "1s of C in C6H18N3Zr, bonded to 2 H, N and C; its sort is unchecked against measurements", "r²SCAN": 290.69, "HSE06": 290.73, "PBEsol": 290.7}], "agreement": {"margin": 0.1, "all methods": {"on_each_member's_sign": {"agree": 2, "disagree": 0}, "on_each_pair's_order": {"agree": 0, "disagree": 0, "too_close_to_tell": 1}}, "HSE06 against r²SCAN": {"on_each_member's_sign": {"agree": 2, "disagree": 0}, "on_each_pair's_order": {"agree": 0, "disagree": 0, "too_close_to_tell": 1}, "mean_difference": 0.04, "mean_absolute_difference_as_percent_of_the_mean_size": 0.0, "mean_absolute_difference_in_changes_between_members_as_percent_of_their_mean_size": null}, "PBEsol against r²SCAN": {"on_each_member's_sign": {"agree": 2, "disagree": 0}, "on_each_pair's_order": {"agree": 0, "disagree": 0, "too_close_to_tell": 1}, "mean_difference": 0.01, "mean_absolute_difference_as_percent_of_the_mean_size": 0.0, "mean_absolute_difference_in_changes_between_members_as_percent_of_their_mean_size": null}}}, {"quantity": "shift from the substrate's own line, of a surface atom that the species has changed, in eV", "methods_and_checks": ["Plane-wave PAW DFT in VASP 6.6.1, as the difference of total energies with and without a core hole, corrected on a surface for the hole's periodic images. Each functional takes the same structure, which r²SCAN+rVV10 in our DFT code relaxed, mostly from a learned potential's proposal. Each element's binding energies are tied to one measured line, so the functionals' agreement on their size shows little, and it's their changes between members that test them. The runs have a frozen core, and on our test molecules r²SCAN's 2p shifts of Al, Si, P and S were on average 6 to 7% larger than all-electron PySCF's, by up to 0.6 eV, and some metals' were off by as large a share or more. A small shift whose initial- and final-state parts nearly cancel can be off by a larger one. A member with unlike atoms of an element gives the sort that its note names. Unless the quantity names an element, that atom can be of another element from one member to the next, as the one that binds comes first. Outside metals each face has its own zero, its vacuum level, so a change of binding energy between faces includes that of their potentials, and spectra wouldn't show it as it stands. Members can differ in their site and coverage, and their own records have the known errors."], "members": [{"member": "Hf", "note": "1s of surface O bonded to Si, and to Hf of the species; its own record has a doubt; its sort is unchecked against measurements", "r²SCAN": -1.6, "HSE06": -1.6, "PBEsol": -1.54}, {"member": "Zr", "note": "1s of surface O bonded to Si, and to Zr of the species; its sort is unchecked against measurements", "r²SCAN": -1.74, "HSE06": -1.73, "PBEsol": -1.67}], "agreement": {"margin": 0.1, "all methods": {"on_each_member's_sign": {"agree": 2, "disagree": 0}, "on_each_pair's_order": {"agree": 1, "disagree": 0}}, "HSE06 against r²SCAN": {"on_each_member's_sign": {"agree": 2, "disagree": 0}, "on_each_pair's_order": {"agree": 1, "disagree": 0}, "mean_difference": 0.005, "mean_absolute_difference_as_percent_of_the_mean_size": 0.3, "mean_absolute_difference_in_changes_between_members_as_percent_of_their_mean_size": 7.1}, "PBEsol against r²SCAN": {"on_each_member's_sign": {"agree": 2, "disagree": 0}, "on_each_pair's_order": {"agree": 1, "disagree": 0}, "mean_difference": 0.065, "mean_absolute_difference_as_percent_of_the_mean_size": 3.9, "mean_absolute_difference_in_changes_between_members_as_percent_of_their_mean_size": 7.1}}}]}